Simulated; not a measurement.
{"formula": "Zr2PdGa3", "space_group": "Cm", "property": "Bader charges", "method": {"name": "r²SCAN, with Bader's analysis of the density", "program": "our DFT code", "known_error": "In our tests on over 100 crystals, our DFT code's and VASP's mean charges of an element differed by 0.01 e in the median, and by about 0.3 e at most, in perchlorates, where our DFT code's match a calculation with all the electrons."}, "notes": ["Sites are numbered by element in the order of the structure's list, and are given only where an element's atoms differ by 0.05 e or more.", "A Bader charge is not an oxidation state: in a salt it's usually smaller, and in an alloy it also counts how the atoms share the space.", "Our own script averages the atoms' charges, and gives any maximum of the density on a bond between two like atoms of a non-metal or metalloid to those atoms.", "Electrons between the atoms, as in an electride, count as an atom's unless the density has a maximum there."], "values": {"mean_charges_e": {"Zr": 1.45, "Pd": -1.25, "Ga": -0.55}, "charges_of_unlike_sites_e": {"Zr1": 1.42, "Zr2": 1.48, "Ga1": -0.65, "Ga2": -0.55, "Ga3": -0.44}, "mean_basin_volumes_Å3": {"Zr": 15.5, "Pd": 20.6, "Ga": 17.8}}, "structure": {"cell": {"a": 10.007, "b": 4.222, "c": 6.599, "beta": 131.24}, "sites": [["Zr", "2a", 0, 0, 0], ["Zr", "2a", 0.0833, 0, 0.5842], ["Pd", "2a", 0.3725, 0, 0.1883], ["Ga", "2a", 0.377, 0, 0.5903], ["Ga", "2a", 0.6939, 0, 0.4154], ["Ga", "2a", 0.7047, 0, 0.9959]], "relaxed_in": "r²SCAN", "starting_structure": "a calculated one from the Alexandria database"}, "ground_state": {"method": "r²SCAN", "program": "our DFT code", "energy_above_hull_meV_per_atom": 14, "magnetic_order": "none"}, "run_times": {"this_property": ["Our DFT code, r²SCAN single point with Bader charges (6 atoms, 900 k-points): 55 s on 4 vCPUs (AMD EPYC)."]}}